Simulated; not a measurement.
{"fragment": "SiHI2", "formula": "SiHI2", "covered_by": "W*, 23 in the cell, or 18.5 a nm²", "face": "tetragonal WSi₂(112)", "about": "Part of a network of reactions for the thermal atomic layer deposition of WSi2 on itself. The slab was cut from the crystal at rev-vdW-DF2's lattice (a = 3.226, c = 7.858 Å), and is 8.4 Å thick, with its lowest 57% of atoms held and Si outermost. In rev-vdW-DF2 it had the lowest surface energy of 19 endings of 9 low-index faces that aren't polar, each in its smallest cell, at chemical potentials midway between those of the film's equilibria with its two neighbouring solids. In rev-vdW-DF2's tests of this slab with Cl, CO and an adatom, a finer k-mesh than the energies' moved an energy of adsorption by up to 0.005 eV (0.3%), a wider cell (where the site was the same) by 0.04 eV (2.4%), and more held layers by 0.09 eV (5.5%), where the percentages are of those energies' mean size. Its outer atoms shift off their symmetric places, in patterns that lie within 0.02 eV a cell of one another. The film is taken to be this form of the crystal, though it may grow in another, or be amorphous.", "method": "Plane-wave PAW DFT in our DFT code. rev-vdW-DF2 made the structures and vibrations, from starts that learned potentials proposed, and r²SCAN+rVV10, optB88-vdW and RPBE are single points on those structures. optB88-vdW is close kin to rev-vdW-DF2, so their agreement shows little. RPBE has no dispersion, so it binds large fragments too weakly, to the slab and to each other. A star marks what is adsorbed. Energies are electronic, with no zero-point energy unless they say so. PET-MAD ran with D3 dispersion. The slab is W24Si60, with its lowest 48 atoms held, in a cell of 1.24 nm² by 27.5 Å, with a dipole correction. Its k-mesh is 2×2 shifted for structures and 3×3 for energies, which are extrapolated from a Gaussian smearing of 0.2 eV. Each energy had a search for lower electronic states. rev-vdW-DF2's also tested for a magnet, and the other methods have spin only where it found one. In a bond or a structure the slab's atoms are marked (s) and the layer's (l), and z is from the slab's highest atom under the layer alone. Atoms count as bonded within 1.22 times the sum of their covalent radii plus 0.1 Å, and hollows of different stacking aren't told apart. The layer serves as the surface. Its atoms stay near their places in the lowest arrangement found in which all touch the slab, and none of the slab's moves by over about 1.8 Å. Each energy is taken against that layer alone. Whatever the equation names is added to the whole layer. Whether such a layer would form, or last at a process's temperature, isn't tested here.", "the_layer_alone_in_rev-vdW-DF2": {"copies_by_their_bonds": {"W to 1 Si": 8, "W to 5 Si and 2 W": 5, "W to 2 Si": 4, "W to 3 Si and 1 W": 3, "W to 2 Si and 1 W": 2, "W to 5 Si and 1 W": 1}, "contacts_of_bonding_length_between_copies": {"W–W": 73}}, "known_errors": ["Against 9 binding energies of H, O and small molecules on Ru, Rh and Ir, derived from measurements, the mean absolute error was 0.33 eV (29% of the mean size) in rev-vdW-DF2, 0.49 (43%) in r²SCAN+rVV10, 0.33 (29%) in optB88-vdW and 0.29 (25%) in RPBE. In rev-vdW-DF2, all of them were too strong. RPBE's error is mostly that of NH₃ and two alkanes, which it binds too weakly or not at all. In rev-vdW-DF2, 7 differences between them of over 0.2 eV (0.61 on average) were 25% off, and 100% had the right sign. So rev-vdW-DF2 missed our pass mark (0.2 eV and 25%, with differences under 50% off and 85% right in sign). Trends between faces are barely tested. No measured case had a halogen, a precursor or a large ligand, or was on Mo or a compound.", "That check is of clean faces. Among spectators only two values were checked, water's binding among O on Ru and CO's barrier to burning among O on Rh (with 0.44 of a layer, against the measured 0.5), and the mean absolute error was 0.18 eV (20% of the mean size) in rev-vdW-DF2, 0.33 (37%) in r²SCAN+rVV10, 0.18 (21%) in optB88-vdW and 0.27 (30%) in RPBE. These are too few for a pass.", "A lower arrangement may exist. A fragment that is no step's reactant has seldom had such a start.", "Of 161 random states and tops on covered faces, a search twice as long from another seed found one lower by over 0.1 eV for 29 (18%), by 1.12 eV at most, and only a higher one for 25. It found one for 1 of the 2 that had none.", "In 14 random cases with no spin in the narrower cells, VASP's r²SCAN+rVV10 gave the saddles' heights over their two ends within 0.008 eV of this program's on average (1.0% of their mean size), and 0.04 eV at worst."], "search": "The learned potential PET-MAD relaxed 112 starts. Another learned potential relaxed the lowest again, with more starts. DFT relaxed 2 of the proposed structures.", "outcome": "No minimum was found in which it and the layer both stay whole. In rev-vdW-DF2 the lowest of the starts that broke gave H* + 2 I* + Si*.", "run_times": ["a search for a fragment's layers with the learned potential PET-MAD (112 atoms): 5,081 s on 16 vCPUs (AMD EPYC).", "anneals by molecular dynamics, and relaxations with a learned potential, and not DFT (107 atoms): 39 s on one shared H100.", "relaxations with a learned potential, and not DFT, 2 runs (107 to 111 atoms): 2 to 16 s each on one shared H100.", "rev-vdW-DF2 relaxation of a slab in our DFT code, 6 runs (107 to 111 atoms): 163 to 612 s each on 16 vCPUs (AMD EPYC, Intel Xeon).", "rev-vdW-DF2 single point on a slab in our DFT code, with a search for lower electronic states, 3 runs (107 atoms): 27 to 498 s each on 16 vCPUs (AMD EPYC).", "a search for a fragment's poses with the learned potential PET-MAD (111 atoms): 568 s on 16 vCPUs (AMD EPYC).", "r²SCAN+rVV10 single point on a slab in our DFT code, with a search for lower electronic states (107 atoms): 396 s on 16 vCPUs (Intel Xeon).", "optB88-vdW single point on a slab in our DFT code, with a search for lower electronic states (107 atoms): 53 s on 16 vCPUs (AMD EPYC).", "RPBE single point on a slab in our DFT code, with a search for lower electronic states (107 atoms): 47 s on 16 vCPUs (AMD EPYC)."]}